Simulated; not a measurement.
{"material": "amorphous Al₀.₆Zr₀.₄O₁.₀₃N₀.₄₄ on GaN", "family": "amorphous insulators on GaN and silicon carbide", "design": {"channel": "GaN", "host": "Al", "guest": "Zr", "share": 0.4, "nitrogen": 0.3}, "what": "one cell of amorphous Al₀.₆Zr₀.₄O₁.₀₃N₀.₄₄", "formula": "Al29Zr19N21O50", "method": "Quenched from the melt with the learned potential PET-MAD, which also gave the vibrations, and relaxed with its cell in r²SCAN (our DFT code). The gap with vibrations is from one snapshot, so its difference from the gap at rest is noisy. A gap is at Γ. It passes over one filled level for every 20 anions, and up to as many empty ones that are spread over fewer than ten atoms. The optical permittivity is from r²SCAN in VASP.", "check_against_measurements": {"summary": "Barriers for holes were compared with 18 photoemission values from three groups, mostly of simple oxides on GaN. A change of insulator within one group's values was 0.63 eV off, against 1.03 eV for predicting no change, but among the metal oxides alone it was hardly better than predicting no change. Barriers for electrons failed the same check (1.6 eV off, no better than no change), and oxynitrides, the interface's own dipole and the other properties are unchecked.", "properties": {"barrier for holes": {"bar": "missed, with an error in a change of 0.63 eV, where 0.5 was allowed and predicting no change gives 1.03", "least_change_taken_as_resolved": "0.65 eV"}}, "failed": {"barrier for electrons": "an error in a change of 1.63 eV, against a bar of 0.50 and 1.60 for predicting no change"}}, "known_limit": "Against 12 measured cases on GaN and SiC, ten of this method's conduction edges were within about 0.8 eV, as often high as low. MgO's was about 3 eV too low, and that of an oxide of Al and Ti 1.5 eV too high. So a change in the barrier for electrons between insulators was no better than predicting none.", "caveats": ["By our own rule, a cell is partly crystallised if its cations' strongest Bragg peak is over half a perfect crystal's. Glassy ones have 0.15 to 0.4 of it, and some lie between.", "The hybrid's gaps of these glasses can miss those of real films by about 2 eV either way. Silica's is 9.9 eV against a measured 8.9 (Afanas'ev and Stesmans, 2000), and MgO's barriers on GaN are 2.3 eV for holes and 0.1 for electrons, against a measured 1.2 and 2.8 (Supardan and colleagues, 2019)."], "quench_ps": 14.7, "partly_crystallised": false, "density_g_cm3": 4.061, "optical_permittivity_zz": 4.145, "gap_ev": {"r2scan": 3.281, "hse06": 4.185, "dielectric_dependent_pbe0": 4.862, "dielectric_dependent_pbe0_with_vibrations": 4.457}, "cations": {"Al": {"anions_around": 4.138, "median_bond_angstrom": 1.802}, "Zr": {"anions_around": 6.053, "median_bond_angstrom": 2.156}}, "largest_force_left_ev_angstrom": 0.033, "structure_from_learned_potential": {"lattice_angstrom": [[11.405, 0.0, 0.0], [0.0, 11.405, 0.0], [0.0, 0.0, 11.405]], "sites_fractional": [["O", 0.9064, 0.6089, 0.2429], ["O", 0.2035, 0.4065, 0.0991], ["O", 0.3314, 0.3245, 0.5669], ["O", 0.584, 0.7627, 0.5448], ["Al", 0.6572, 0.4773, 0.7462], ["O", 0.5326, 0.4143, 0.8106], ["Al", 0.0967, 0.4823, 0.9971], ["O", 0.1099, 0.5455, 0.8629], ["Al", 0.1831, 0.355, 0.2591], ["N", 0.1845, 0.9026, 0.0725], ["O", 0.435, 0.18, 0.7846], ["O", 0.814, 0.4978, 0.0012], ["Zr", 0.441, 0.6497, 0.5838], ["N", 0.8782, 0.3768, 0.2354], ["Al", 0.7943, 0.6357, 0.9343], ["O", 0.5927, 0.1084, 0.5432], ["Al", 0.1188, 0.2792, 0.8034], ["Al", 0.1919, 0.7982, 0.6065], ["Al", 0.1265, 0.9137, 0.2232], ["Al", 0.2663, 0.5662, 0.1323], ["Zr", 0.9903, 0.1246, 0.398], ["O", 0.0017, 0.3675, 0.9691], ["Zr", 0.914, 0.3907, 0.6155], ["Al", 0.462, 0.1407, 0.9341], ["O", 0.104, 0.6021, 0.096], ["Al", 0.6944, 0.9773, 0.9653], ["Zr", 0.7361, 0.2612, 0.3035], ["O", 0.8237, 0.2451, 0.975], ["Al", 0.1878, 0.2669, 0.5824], ["O", 0.1011, 0.7699, 0.2816], ["O", 0.3828, 0.0712, 0.4335], ["Al", 0.8651, 0.1331, 0.8787], ["O", 0.5957, 0.5179, 0.6033], ["N", 0.9375, 0.9203, 0.7469], ["O", 0.9979, 0.1813, 0.8132], ["O", 0.924, 0.7064, 0.8882], ["Zr", 0.8515, 0.9483, 0.1865], ["Al", 0.026, 0.6463, 0.7853], ["N", 0.136, 0.4966, 0.3162], ["N", 0.3189, 0.7759, 0.4973], ["O", 0.5341, 0.3608, 0.4015], ["O", 0.3488, 0.0241, 0.9192], ["Zr", 0.7425, 0.528, 0.1837], ["Al", 0.012, 0.6983, 0.1766], ["N", 0.5852, 0.0832, 0.0035], ["O", 0.5472, 0.9321, 0.4088], ["O", 0.7409, 0.9418, 0.585], ["N", 0.1431, 0.1744, 0.4668], ["O", 0.4063, 0.2478, 0.0415], ["O", 0.9491, 0.5747, 0.6755], ["N", 0.8611, 0.0018, 0.9784], ["Al", 0.383, 0.3869, 0.4324], ["Zr", 0.34, 0.81, 0.0846], ["N", 0.757, 0.3314, 0.4987], ["O", 0.8487, 0.7397, 0.5136], ["O", 0.464, 0.956, 0.6628], ["O", 0.2046, 0.1715, 0.7092], ["O", 0.0971, 0.7054, 0.5157], ["N", 0.7997, 0.3935, 0.7554], ["Zr", 0.3866, 0.3561, 0.7468], ["Zr", 0.4822, 0.3135, 0.1993], ["Al", 0.8503, 0.3801, 0.9085], ["Zr", 0.5643, 0.7489, 0.8476], ["N", 0.6428, 0.3841, 0.1899], ["Zr", 0.9486, 0.2563, 0.1224], ["O", 0.7248, 0.6856, 0.0616], ["Al", 0.2627, 0.1407, 0.3669], ["O", 0.0774, 0.2396, 0.2469], ["O", 0.9492, 0.8202, 0.105], ["N", 0.2496, 0.3549, 0.8649], ["O", 0.6738, 0.9164, 0.1226], ["N", 0.5722, 0.1519, 0.2632], ["N", 0.3221, 0.7067, 0.2345], ["N", 0.4208, 0.7261, 0.7514], ["Zr", 0.3742, 0.8952, 0.368], ["O", 0.4024, 0.4905, 0.1789], ["Al", 0.7815, 0.9443, 0.7371], ["Al", 0.5321, 0.0931, 0.4052], ["Al", 0.9593, 0.6401, 0.538], ["Zr", 0.2778, 0.6276, 0.817], ["N", 0.3192, 0.2878, 0.3114], ["O", 0.9389, 0.1947, 0.5859], ["Al", 0.2035, 0.0314, 0.9801], ["Zr", 0.6906, 0.7268, 0.4012], ["O", 0.946, 0.5011, 0.469], ["Al", 0.8546, 0.8925, 0.4794], ["O", 0.0067, 0.0041, 0.2594], ["Al", 0.6462, 0.4447, 0.4752], ["O", 0.508, 0.7791, 0.0132], ["N", 0.3823, 0.5513, 0.4241], ["O", 0.6833, 0.6135, 0.8251], ["Al", 0.5809, 0.9298, 0.5653], ["Zr", 0.2141, 0.6488, 0.3846], ["O", 0.1256, 0.9905, 0.8534], ["Al", 0.9713, 0.4862, 0.3172], ["O", 0.1653, 0.1726, 0.0241], ["N", 0.5865, 0.6804, 0.2535], ["Zr", 0.0443, 0.0437, 0.6775], ["O", 0.7167, 0.5484, 0.3821], ["O", 0.8356, 0.1434, 0.1972], ["Zr", 0.7544, 0.1699, 0.5804], ["O", 0.8042, 0.1206, 0.4149], ["Al", 0.6152, 0.7701, 0.1263], ["O", 0.3081, 0.6448, 0.9991], ["O", 0.1994, 0.9525, 0.6313], ["O", 0.981, 0.9768, 0.5055], ["Al", 0.5591, 0.0322, 0.1514], ["N", 0.6763, 0.8815, 0.8364], ["Al", 0.2618, 0.2901, 0.0075], ["Al", 0.4479, 0.6023, 0.2797], ["O", 0.7721, 0.1031, 0.7561], ["O", 0.2321, 0.9919, 0.3068], ["O", 0.0883, 0.357, 0.665], ["Zr", 0.9902, 0.8847, 0.917], ["O", 0.3382, 0.5251, 0.6822], ["N", 0.7898, 0.8661, 0.3325], ["N", 0.1542, 0.7368, 0.7505], ["O", 0.442, 0.928, 0.1888], ["Zr", 0.3324, 0.0304, 0.7344]]}, "structure_after_r2scan": {"lattice_angstrom": [[11.518, -0.086, 0.252], [-0.086, 11.391, -0.101], [0.252, -0.101, 11.257]], "sites_fractional": [["O", 0.9127, 0.608, 0.2357], ["O", 0.2029, 0.3957, 0.1078], ["O", 0.3293, 0.3279, 0.5741], ["O", 0.5803, 0.7659, 0.5518], ["Al", 0.6549, 0.4744, 0.7432], ["O", 0.5275, 0.4155, 0.8114], ["Al", 0.1222, 0.4679, 0.979], ["O", 0.1096, 0.5491, 0.8543], ["Al", 0.1851, 0.3504, 0.2663], ["N", 0.2006, 0.9, 0.0841], ["O", 0.4276, 0.1876, 0.7896], ["O", 0.8213, 0.4965, 0.9915], ["Zr", 0.435, 0.6543, 0.5855], ["N", 0.8857, 0.3782, 0.2207], ["Al", 0.7936, 0.6336, 0.9307], ["O", 0.592, 0.1123, 0.5483], ["Al", 0.1054, 0.2855, 0.8151], ["Al", 0.1856, 0.8059, 0.6098], ["Al", 0.1302, 0.9098, 0.2331], ["Al", 0.2609, 0.5587, 0.1424], ["Zr", 0.9913, 0.1276, 0.3948], ["O", 0.0116, 0.3606, 0.9463], ["Zr", 0.9145, 0.3922, 0.6084], ["Al", 0.4643, 0.1396, 0.9349], ["O", 0.1082, 0.588, 0.0893], ["Al", 0.6944, 0.9723, 0.9635], ["Zr", 0.7422, 0.2558, 0.2955], ["O", 0.8292, 0.2448, 0.9759], ["Al", 0.1862, 0.2715, 0.5905], ["O", 0.0975, 0.7643, 0.2801], ["O", 0.384, 0.0732, 0.4406], ["Al", 0.8613, 0.1283, 0.8771], ["O", 0.5967, 0.5171, 0.6022], ["N", 0.9392, 0.9268, 0.7342], ["O", 0.994, 0.1743, 0.8081], ["O", 0.9195, 0.7074, 0.8787], ["Zr", 0.8585, 0.9448, 0.1765], ["Al", 0.0268, 0.6446, 0.7803], ["N", 0.1409, 0.4984, 0.3138], ["N", 0.3165, 0.7758, 0.5042], ["O", 0.5278, 0.3686, 0.3987], ["O", 0.347, 0.0293, 0.9226], ["Zr", 0.7562, 0.5215, 0.1788], ["Al", 0.0196, 0.6959, 0.1642], ["N", 0.5843, 0.0787, 0.0002], ["O", 0.546, 0.9347, 0.4143], ["O", 0.7384, 0.9457, 0.5789], ["N", 0.1396, 0.1697, 0.4801], ["O", 0.4063, 0.2455, 0.0459], ["O", 0.9476, 0.5745, 0.6719], ["N", 0.8588, 0.9963, 0.9729], ["Al", 0.379, 0.3897, 0.4364], ["Zr", 0.3464, 0.8047, 0.0904], ["N", 0.7536, 0.3311, 0.4865], ["O", 0.844, 0.7421, 0.5129], ["O", 0.4577, 0.9608, 0.6691], ["O", 0.201, 0.1798, 0.7176], ["O", 0.0902, 0.7136, 0.5201], ["N", 0.7946, 0.3865, 0.7485], ["Zr", 0.3804, 0.3619, 0.7541], ["Zr", 0.4877, 0.3148, 0.2036], ["Al", 0.8535, 0.3756, 0.9006], ["Zr", 0.567, 0.7451, 0.8447], ["N", 0.6502, 0.3802, 0.1906], ["Zr", 0.9623, 0.2525, 0.1127], ["O", 0.7274, 0.6796, 0.0668], ["Al", 0.2641, 0.1367, 0.3797], ["O", 0.071, 0.2434, 0.2602], ["O", 0.9592, 0.8174, 0.0935], ["N", 0.2391, 0.3629, 0.88], ["O", 0.6756, 0.9163, 0.1216], ["N", 0.5765, 0.1523, 0.2654], ["N", 0.3203, 0.7051, 0.2405], ["N", 0.4197, 0.7314, 0.7582], ["Zr", 0.3772, 0.8947, 0.3732], ["O", 0.4016, 0.4876, 0.1831], ["Al", 0.7833, 0.9447, 0.7287], ["Al", 0.5326, 0.0949, 0.4106], ["Al", 0.9522, 0.6445, 0.5349], ["Zr", 0.2734, 0.6419, 0.8233], ["N", 0.3172, 0.2841, 0.3188], ["O", 0.9339, 0.2027, 0.5788], ["Al", 0.2031, 0.0255, 0.9889], ["Zr", 0.6863, 0.7295, 0.3999], ["O", 0.9431, 0.5047, 0.4612], ["Al", 0.8544, 0.8925, 0.4719], ["O", 0.0098, 0.0022, 0.2536], ["Al", 0.6458, 0.4456, 0.4681], ["O", 0.5158, 0.7741, 0.0156], ["N", 0.3745, 0.5528, 0.4302], ["O", 0.6837, 0.6086, 0.8257], ["Al", 0.5783, 0.9334, 0.5709], ["Zr", 0.2106, 0.6506, 0.3898], ["O", 0.1311, 0.989, 0.8584], ["Al", 0.9767, 0.4879, 0.3071], ["O", 0.1578, 0.1688, 0.0329], ["N", 0.5738, 0.6939, 0.2641], ["Zr", 0.0463, 0.0544, 0.6631], ["O", 0.7156, 0.5516, 0.3733], ["O", 0.8473, 0.1413, 0.1886], ["Zr", 0.7517, 0.1738, 0.5795], ["O", 0.8075, 0.1199, 0.4101], ["Al", 0.6179, 0.7689, 0.1302], ["O", 0.3104, 0.6369, 0.004], ["O", 0.1977, 0.9606, 0.6274], ["O", 0.9788, 0.9782, 0.4975], ["Al", 0.5605, 0.0311, 0.152], ["N", 0.6808, 0.876, 0.8318], ["Al", 0.2634, 0.2817, 0.0145], ["Al", 0.4433, 0.6031, 0.2832], ["O", 0.7696, 0.1022, 0.7555], ["O", 0.2314, 0.9863, 0.3225], ["O", 0.0818, 0.3597, 0.6715], ["Zr", 0.9902, 0.8826, 0.8979], ["O", 0.3336, 0.5296, 0.6926], ["N", 0.7912, 0.8619, 0.3252], ["N", 0.149, 0.7488, 0.7578], ["O", 0.4438, 0.9283, 0.194], ["Zr", 0.3241, 0.0369, 0.7395]]}, "run_times": ["r²SCAN and HSE06 on the channel's crystal in our DFT code (4 atoms): 11 s on 16 vCPUs (Intel Xeon).", "melt, quench and vibrations of the glass with PET-MAD, 6 runs (119 atoms): 1,091 to 1,161 s each on 4 vCPUs (Intel Xeon).", "r²SCAN relaxation of the glass in our DFT code, 6 runs (119 atoms): 146 to 546 s each on 16 vCPUs (Intel Xeon).", "levels of the glass in our DFT code, once with HSE06 and twice with dielectric-dependent PBE0, 6 runs (119 atoms): 312 to 539 s each on 16 vCPUs (Intel Xeon).", "melt and quench of the insulator on the channel with PET-MAD, 10 runs (300 atoms): 769 to 1,227 s each on 16 vCPUs (AMD EPYC, Intel Xeon).", "r²SCAN relaxation of the stack in our DFT code, 10 runs (390 atoms): 394 to 904 s each on 16 vCPUs (Intel Xeon)."]}